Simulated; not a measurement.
{"formula": "Sc13Ga2", "space_group": "P-1", "property": "Bader charges", "method": {"name": "r²SCAN, with Bader's analysis of the density", "program": "our DFT code", "known_error": "In our tests on over 100 crystals, our DFT code's and VASP's mean charges of an element differed by 0.01 e in the median, and by about 0.3 e at most, in perchlorates, where our DFT code's match a calculation with all the electrons."}, "notes": ["Sites are numbered by element in the order of the structure's list, and are given only where an element's atoms differ by 0.05 e or more.", "A Bader charge is not an oxidation state: in a salt it's usually smaller, and in an alloy it also counts how the atoms share the space.", "Our own script averages the atoms' charges, and gives any maximum of the density on a bond between two like atoms of a non-metal or metalloid to those atoms.", "Electrons between the atoms, as in an electride, count as an atom's unless the density has a maximum there."], "caution": "The crystal's structure or ground state is in some doubt; see the notes after the results.", "structure": {"cell": {"a": 6.103, "b": 7.802, "c": 8.349, "alpha": 63.91, "beta": 89.32, "gamma": 79.74}, "sites": [["Sc", "1a", 0, 0, 0], ["Sc", "2i", 0.0369, 0.5039, 0.6999], ["Sc", "2i", 0.2311, 0.0076, 0.5768], ["Sc", "2i", 0.2539, 0.2036, 0.1595], ["Sc", "2i", 0.2755, 0.6457, 0.9653], ["Sc", "2i", 0.4415, 0.1709, 0.8191], ["Sc", "2i", 0.4756, 0.3952, 0.383], ["Ga", "2i", 0.1609, 0.7765, 0.3557]], "relaxed_in": "r²SCAN", "starting_structure": "a calculated one from the Alexandria database"}, "values": {"mean_charges_e": {"Sc": 0.48, "Ga": -2.56}, "charges_of_unlike_sites_e": {"Sc1": 0.68, "Sc2": 0.93, "Sc3": 0.7, "Sc4": 0.27, "Sc5": 0.28, "Sc6": 0.01, "Sc7": 0.58}, "mean_basin_volumes_Å3": {"Sc": 20.7, "Ga": 36.1}, "electrons_outside_the_atoms_per_formula_unit": 1.07}, "ground_state": {"method": "r²SCAN", "program": "our DFT code", "energy_above_hull_meV_per_atom": 104, "magnetic_order": "ferrimagnetic", "kind_of_order_is_decided_in_this_method": false}, "notes_on_the_results": {"notes": ["The density has maxima away from the nuclei, whose 1.07 electrons per formula unit belong to no atom.", "The basins leave out 2% of the cell, where the density is under 0.001 electrons per bohr³ or belongs to no atom.", "The remaining notes are on the crystal's structure and ground state.", "The magnetic order is undecided, since the lowest states are too close to rank with confidence. DFT often gives a metal weak moments that the real one lacks, so this one's may not be real."]}, "run_times": {"this_property": ["Our DFT code, r²SCAN single point with Bader charges (15 atoms, 280 k-points, spin-polarised): 3.6 min on 16 vCPUs (AMD EPYC)."]}}